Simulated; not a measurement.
{"formula": "FrMn2P6O18", "space_group": "C2/m", "property": "electric field gradients and quadrupole couplings", "method": {"name": "r²SCAN+U (U = 1.7 eV on Mn)", "program": "dft", "known_error": "In our tests on 74 crystals, none a known magnet or with a U, 83 quadrupole couplings lay typically 10% from the measured ones, but small ones can be far off, and in four salts with nearly degenerate d orbitals Fe's Mössbauer splittings were mostly 1.6 to 3 times too large."}, "notes": ["The gradients are for atoms at rest. Vzz is the tensor's principal value of largest size. A coupling is the size of eQVzz/h, for the isotope's tabulated quadrupole moment Q (Stone, IAEA, INDC(NDS)-0833, 2021). A site's number counts its element's sites in the structure's order.", "We haven't compared a gradient at Fr with measurement, so the known error doesn't cover it.", "The gradients are those of the magnetic state, whose order, uneven filling of the orbitals or slight distortion can give a site a gradient or an asymmetry that the structure's symmetry forbids. Where it makes a site's atoms differ, the largest is given. An NQR line leaves out the hyperfine field of that order, which would split it.", "The values leave out spin–orbit coupling.", "The remaining notes are on the crystal's structure and ground state.", "Nearly all the compounds of Fr from which the hull is built are copies of like elements' compounds, so a missing competing phase is likelier than usual.", "r²SCAN+U can choose the wrong magnetic order, or give one to a crystal that really has none."], "caution": "Some of these results are doubtful; see the notes after them.", "values": {"sites": {"Fr": {"Vzz_1e21_V_per_m2": 17.9, "asymmetry": 0.09}, "Mn": {"Vzz_1e21_V_per_m2": 2.63, "asymmetry": 1.0, "isotope": "55Mn", "quadrupole_coupling_size_MHz": 21.0, "highest_NQR_line_MHz": 5.56}, "P1": {"Vzz_1e21_V_per_m2": -6.71, "asymmetry": 0.45}, "P2": {"Vzz_1e21_V_per_m2": -7.34, "asymmetry": 0.49}, "O1": {"Vzz_1e21_V_per_m2": 14.3, "asymmetry": 0.34, "isotope": "17O", "quadrupole_coupling_size_MHz": 8.87, "highest_NQR_line_MHz": 2.6}, "O2": {"Vzz_1e21_V_per_m2": 14.0, "asymmetry": 0.25, "isotope": "17O", "quadrupole_coupling_size_MHz": 8.65, "highest_NQR_line_MHz": 2.56}, "O3": {"Vzz_1e21_V_per_m2": 8.64, "asymmetry": 0.51, "isotope": "17O", "quadrupole_coupling_size_MHz": 5.35, "highest_NQR_line_MHz": 1.53}, "O4": {"Vzz_1e21_V_per_m2": 9.16, "asymmetry": 0.36, "isotope": "17O", "quadrupole_coupling_size_MHz": 5.67, "highest_NQR_line_MHz": 1.66}, "O5": {"Vzz_1e21_V_per_m2": 8.45, "asymmetry": 0.39, "isotope": "17O", "quadrupole_coupling_size_MHz": 5.23, "highest_NQR_line_MHz": 1.53}}}, "structure": {"cell": {"a": 12.827, "b": 12.914, "c": 5.195, "beta": 112.12}, "sites": [["Fr", "2a", 0, 0, 0], ["Mn", "4f", 0.25, 0.25, 0.5], ["P", "4h", 0, 0.2566, 0.5], ["P", "8j", 0.1667, 0.3836, 0.9401], ["O", "4i", 0.3688, 0, 0.146], ["O", "8j", 0.0487, 0.3311, 0.7599], ["O", "8j", 0.0929, 0.1957, 0.4644], ["O", "8j", 0.1845, 0.3695, 0.2389], ["O", "8j", 0.2431, 0.1489, 0.1578]], "relaxed_in": "r²SCAN+U (U = 1.7 eV on Mn)", "starting_structure": "a guess, made by putting other elements into another crystal's structure, with its cell estimated from like compounds, by learned potentials and a fit to DFT's volumes"}, "ground_state": {"method": "r²SCAN+U", "program": "dft", "energy_above_hull_meV_per_atom": 2, "magnetic_order": "antiferromagnetic", "kind_of_order_is_decided_in_this_method": false}, "notes_on_the_results": {"notes": ["By Löwdin's projections, Mn's d orbitals hold 5.02 electrons, and dxy + dx²−y² − (dxz + dyz)/2 − dz² is +0.10, with z along the axis of Vzz. These counts move charge from anions to cations, so they compare only between sites with like neighbours, and to about 0.03 electron. A positive imbalance makes Vzz more positive, but uneven p orbitals, which aren't counted, often outweigh it.", "At Fr, P1, P2, O1, O2, O3, O4 and O5, a coarser mesh of k-points may change the gradient by up to a quarter, or by 0.04 × 10²¹ V/m² where it is small.", "Where the asymmetry is near 1, Vzz's sign and axis say little.", "The remaining notes are on the crystal's structure and ground state.", "The magnetic order is undecided, since the lowest states are too close to rank with confidence.", "The electrons with a U may settle in several states, and this is the lowest that a search found in this cell.", "The ground state's Fermi level lies about 0.2 eV above a gap of about 0.6 eV, with 2 electrons between them for every 54 atoms, and about 0.2 eV below a gap of about 3.7 eV, with 2 holes between them for every 54 atoms. A functional without exact exchange, or a high symmetry, can spread out a carrier that the real crystal traps.", "The crystal comes out as a metal with its U, which suits insulators: a U favours moments, and an order of charges or orbitals that would open a gap can be missed."]}, "run_times": {"this_property": ["r²SCAN+U single point with electric field gradients, 2 runs (54 atoms, spin-polarised): 42 s (80 k-points) and 2.6 min (144 k-points) on 16 vCPUs (AMD EPYC).", "r²SCAN+U single point (54 atoms, 128 k-points, spin-polarised): 8.3 min on 16 vCPUs (Intel Xeon).", "Together these used 3.1 vCPU-hours."]}}